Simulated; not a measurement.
{"formula": "CaIrO3", "space_group": "Cmcm", "property": "relaxed structure and ground state", "method": {"name": "SCAN", "program": "VASP 6.6.1", "in_general": "The crystal is relaxed with density functional theory in VASP, a plane-wave PAW code, using SCAN, a meta-GGA functional, with spin. DFT starts from a learned potential's guess (PET-MAD or PET-OMat) where that lies near the starting structure, and from the starting structure too where the guess goes far. A few collinear magnetic orders are tried wherever a moment survives, and the relaxation keeps the starting symmetry unless such an order lowers it. All this is at 0 K, for perfectly ordered crystals, without zero-point energy, spin–orbit coupling, a Hubbard U or long-range dispersion forces. VASP gives the energies, forces and stresses, and our own optimiser moves the atoms and the cell, with the stress corrected for the finite cutoff."}, "structure": {"cell": {"a": 3.167, "b": 9.787, "c": 7.241}, "sites": [["Ca", "4c", 0, 0.2477, 0.25], ["Ir", "4a", 0, 0, 0], ["O", "4c", 0, 0.9211, 0.25], ["O", "8f", 0, 0.374, 0.5488]], "relaxed_in": "SCAN", "starting_structure": "a measured one from the Crystallography Open Database", "before_relaxation": {"space_group": "Cmcm", "cell": {"a": 3.136, "b": 9.884, "c": 7.299}, "sites": [["Ca", "4c", 0, 0.2504, 0.25], ["Ir", "4a", 0, 0, 0], ["O", "4c", 0, 0.925, 0.25], ["O", "8f", 0, 0.3728, 0.5504]]}}, "values": {"volume_Å3_per_atom": 11.22, "density_g_per_cm3": 8.29, "formation_energy_eV_per_atom": -1.932, "band_gap_eV": 0.27, "least_direct_gap_eV": 0.5, "magnetic_order": "antiferromagnetic", "net_spin_moment_μB_per_formula_unit": 0.0, "largest_atomic_spin_moment_μB": 0.4}, "measured": ["Measured at 293 K: a = 3.136 Å, b = 9.884 Å and c = 7.299 Å (Martin et al., American Mineralogist, 2007; COD 9010357). The relaxed volume is 0.8% smaller. In the measured cell, the relaxed fractional coordinates put every atom within 0.04 Å of its measured place."], "notes_on_the_results": {"notes": ["Relaxed CaIrO₃: space group Cmcm, 10 atoms in the primitive cell, 11.22 Å³ per atom, 8.29 g/cm³", "Neighbours: Ca has 8 O (2 at 2.32, 4 at 2.46 and 2 at 2.49 Å) [1 more O at 3.20 Å]. Ir has 6 O (2 at 1.97 and 4 at 2.04 Å) [IrO₆ octahedron, angles 78 to 102°]. O1 has 2 Ir at 1.97 Å (134° apart) and 2 Ca at 2.32 Å. O2 has 2 Ir at 2.04 Å (102° apart) and 3 Ca (2 at 2.46 and 1 at 2.49 Å). The shortest Ca–Ir distance is 3.03 Å, Ca–Ca 3.17 Å and Ir–Ir 3.17 Å.", "Formation energy: −1.932 eV per atom, from fcc Ca (space group Fm-3m), fcc Ir (space group Fm-3m) and O₂ molecules.", "Magnetism: antiferromagnetic, with no net moment. Spins are opposed in all of the Ir–Ir pairs at 3.17 Å and in all at 3.62 Å. The spins form alternating (112) layers, 2.3 Å apart. The moments within atomic spheres, whose radii are about 0.4 of each atom's shortest bond and so grow with it, are Ir ±0.40, O2 ±0.05 μB.", "This is the lowest state found from 11 collinear starts. On the structure relaxed from parallel spins, rougher runs with fewer k-points give the states these energies in meV per Ir, by the share of Ir–Ir pairs that are opposed: this order (all at 3.16 Å, all at 3.63 Å and half at 5.14 Å), −8.3; parallel, 0; none at 3.16 Å, half at 3.63 Å and none at 5.14 Å, +1.2; none at 3.16 Å, none at 3.63 Å and all at 5.14 Å, +1.6. With each relaxed and with the full k-points, this state lies 11.3 meV per Ir below parallel spins. The list leaves out further states, from +2.3 up.", "This order strains the crystal by up to 0.7% and shifts atoms by up to 0.03 Å, which is averaged out in the structure above.", "Band gap (SCAN): 0.27 eV, indirect. The least direct gap is 0.50 eV. That is in the zone of the magnetic cell, which is twice as large as the crystal's primitive cell and folds its bands."]}, "run_times": {"this_calculation": ["VASP, SCAN single point, 12 runs (light settings): from 82 s (10 atoms, 144 k-points) to 9.3 min (20 atoms, 72 k-points, spin-polarised) on 4 vCPUs (Intel Xeon), summing to 55 min.", "VASP, SCAN single point, 9 runs (spin-polarised): from 4.1 min (10 atoms, 432 k-points) to 54 min (20 atoms, 384 k-points) on 16 vCPUs, summing to 2.8 h.", "VASP, SCAN single point (40 atoms, 192 k-points, spin-polarised): 47 min on 32 vCPUs (Intel Xeon).", "The learned potential PET-OMat, finite-difference Hessian to precondition DFT's relaxation, 6 runs: from 8 s to 14 s (both of those: 10 atoms) on 4 vCPUs (AMD EPYC), summing to 72 s.", "VASP, SCAN relaxation, 5 runs (spin-polarised): from 6.1 min (10 atoms, 160 k-points, 4 steps) to 95 min (20 atoms, 80 k-points, 11 steps) on 16 vCPUs, summing to 3.0 h.", "VASP, SCAN relaxation (40 atoms, 24 k-points, spin-polarised, 8 steps): 57 min on 32 vCPUs (AMD EPYC).", "VASP, SCAN single point with band energies (20 atoms, 384 k-points, bands at 245 k-points, spin-polarised): 72 min on 32 vCPUs (AMD EPYC).", "Together these used 191 vCPU-hours."]}}